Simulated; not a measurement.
{"formula": "BaHgS2", "space_group": "Pmc2_1", "property": "relaxed structure and ground state", "method": {"name": "r²SCAN", "program": "ABINIT 10.8.3", "in_general": "The crystal is relaxed with density functional theory in ABINIT, a plane-wave PAW code, using r²SCAN, a meta-GGA functional, with spin. DFT starts from a learned potential's guess (PET-MAD or PET-OMat) where that lies near the starting structure, and from the starting structure too where the guess goes far. A few collinear magnetic orders are tried wherever a moment survives, and the relaxation keeps the starting symmetry unless such an order lowers it. All this is at 0 K, for perfectly ordered crystals, without zero-point energy, spin–orbit coupling, a Hubbard U or long-range dispersion forces. ABINIT's PAW files are the JTH set, which was made with PBE."}, "structure": {"cell": {"a": 4.265, "b": 14.508, "c": 7.418}, "sites": [["Ba", "2a", 0, 0.1011, 0], ["Ba", "2a", 0, 0.3906, 0.3221], ["Hg", "2b", 0.5, 0.1415, 0.5045], ["Hg", "2b", 0.5, 0.3529, 0.8389], ["S", "2a", 0, 0.2219, 0.613], ["S", "2b", 0.5, 0.0165, 0.2755], ["S", "2b", 0.5, 0.2628, 0.1035], ["S", "2b", 0.5, 0.4682, 0.6146]], "relaxed_in": "r²SCAN", "starting_structure": "a measured one from the Crystallography Open Database", "before_relaxation": {"space_group": "Pmc2_1", "cell": {"a": 4.217, "b": 14.409, "c": 7.335}, "sites": [["Ba", "2a", 0, 0.102, 0], ["Ba", "2a", 0, 0.391, 0.3233], ["Hg", "2b", 0.5, 0.1409, 0.5019], ["Hg", "2b", 0.5, 0.351, 0.8359], ["S", "2a", 0, 0.222, 0.6129], ["S", "2b", 0.5, 0.0164, 0.2757], ["S", "2b", 0.5, 0.2628, 0.1047], ["S", "2b", 0.5, 0.4682, 0.6138]]}}, "values": {"volume_Å3_per_atom": 28.69, "density_g_per_cm3": 5.82, "formation_energy_eV_per_atom": -1.371, "band_gap_eV": 1.43, "least_direct_gap_eV": 1.48, "magnetic_order": "none"}, "measured": ["Measured at an unlisted temperature: a = 4.217 Å, b = 14.409 Å and c = 7.335 Å (Wu et al., Inorganic Chemistry, 2015; COD 4342638). The relaxed volume is 3.0% larger. In the measured cell, the relaxed fractional coordinates put every atom within 0.04 Å of its measured place."], "notes_on_the_results": {"notes": ["Relaxed BaHgS₂: space group Pmc2_1, 16 atoms in the primitive cell, 28.69 Å³ per atom, 5.82 g/cm³", "Neighbours: Ba1 has 7 S (4 at 3.20, 2 at 3.26 and 1 at 3.36 Å). Ba2 has 7 S (2 at 3.24, 3 at 3.26 and 2 at 3.33 Å). Hg1 has 4 S (1 at 2.48, 2 at 2.56 and 1 at 3.05 Å) [HgS₄, with angles of 84, 98, 113 and 123°; 1 more S at 3.46 Å]. Hg2 has 2 S at 2.36 Å (169° apart) [3 more S at 3.30 to 3.31 Å]. S1 has 2 Hg at 2.56 Å (113° apart) and 2 Ba at 3.26 and 3.36 Å. S2 has 2 Hg at 2.48 and 3.05 Å and 4 Ba at 3.20 Å. S3 and S4 have 1 Hg at 2.36 Å and 4 Ba at 3.24 to 3.33 Å. The shortest Hg–Hg distance is 3.94 Å.", "Formation energy: −1.371 eV per atom, from bcc Ba (space group Im-3m), solid Hg (space group R-3m) and orthorhombic S₈ (space group Fddd).", "Magnetism: no moments survive from a start with parallel spins.", "Band gap (r²SCAN): 1.43 eV, indirect, from a point near k = (0.05, 0, 0) to the zone-boundary point k = (0, 0.5, 0). At their nearest, the two edges' k-points lie 0.23 Å⁻¹ apart. The least direct gap is 1.48 eV, at the zone-boundary point k = (0, 0.5, 0). Here k is in the reciprocal axes of the conventional cell."]}, "run_times": {"this_calculation": ["ABINIT, r²SCAN single point, 2 runs (16 atoms): 5.2 min (40 k-points) and 6.2 min (12 k-points, spin-polarised, light settings) on 16 vCPUs (Intel Xeon).", "The learned potential PET-OMat, finite-difference Hessian to precondition DFT's relaxation (16 atoms): 9 s on 4 vCPUs (AMD EPYC).", "ABINIT, r²SCAN relaxation (16 atoms, 12 k-points, 3 steps): 7.7 min on 16 vCPUs (AMD EPYC).", "ABINIT, r²SCAN single point with band energies (16 atoms, 24 k-points, bands at 59 k-points): 9.7 min on 16 vCPUs (AMD EPYC).", "Together these used 7.7 vCPU-hours."]}}